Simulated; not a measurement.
{"formula": "CuIrSiS4", "space_group": "Imma", "property": "Seebeck coefficient against doping and temperature", "of": {"carriers": "electrons"}, "method": {"name": "Boltzmann equation at a constant relaxation time, on r²SCAN's bands with spin–orbit coupling", "program": "The DFT code and BoltzTraP2 26.3.1", "known_error": "In our only tests with gaps over 1 eV in r²SCAN, on three oxides and TiCoSb, whose gaps reach 2.2 eV, it fell short of all 14 measured coefficients, typically by a third."}, "notes": ["BoltzTraP2 interpolated the bands from 271 k-points that symmetry leaves distinct, and misses further points near the edges by about 2 meV.", "Each mass is that of one parabolic band with as many electrons and the same conductivity or Seebeck coefficient.", "The values without an axis are for grains of all orientations side by side.", "While one sign of carrier conducts, the coefficient depends on how the relaxation time changes with energy, and not on its length. The second set of values has scattering in proportion to the density of states, which in doped crystals missed measurements by more, nearly always falling short, and sometimes had the wrong sign.", "Doping only moves the Fermi level in the static crystal's bands, which is crude at 10²¹ per cm³. Phonon drag and polarons are left out, and whether the crystal can be so doped or so heated isn't calculated.", "The remaining notes are on the crystal's structure and ground state.", "r²SCAN puts Cu's and Ag's filled d levels too high, so such a compound's gap is typically 0.6 to 1.1 eV too narrow, and can close."], "caution": "Some of these results are doubtful; see the notes after them.", "structure": {"cell": {"a": 6.84, "b": 7.052, "c": 9.648}, "sites": [["Cu", "4e", 0, 0.25, 0.6207], ["Si", "4c", 0.25, 0.25, 0.25], ["Ir", "4a", 0, 0, 0], ["S", "8h", 0, -0.02, 0.7559], ["S", "8i", 0.2284, 0.25, 0.0139]], "relaxed_in": "r²SCAN", "starting_structure": "a guess, made by putting other elements into a known structure and scaling its cell"}, "values": {"net_doping_per_cm3": [1e+18, 1e+19, 1e+20, 1e+21], "seebeck_coefficient_microvolt_per_K": {"300 K": [-400, -211, -77, -57], "600 K": [-515, -322, -166, -100], "900 K": [-613, -419, -247, -132]}, "seebeck_coefficient_with_scattering_by_density_of_states_microvolt_per_K": {"300 K": [-341, -157, -37, -13], "600 K": [-435, -242, -78, -17], "900 K": [-498, -302, -123, -26]}, "seebeck_coefficient_by_axis_microvolt_per_K": {"a": {"300 K": [-397, -208, -74, -55], "600 K": [-509, -315, -158, -95], "900 K": [-603, -408, -236, -124]}, "b": {"300 K": [-409, -220, -84, -57], "600 K": [-530, -336, -179, -102], "900 K": [-629, -435, -260, -133]}, "c": {"300 K": [-397, -208, -75, -58], "600 K": [-510, -317, -162, -104], "900 K": [-610, -415, -245, -136]}}, "conductivity_over_relaxation_time_1e18_per_ohm_m_s": {"300 K": [0.056, 0.55, 4.8, 44], "600 K": [0.051, 0.5, 4.7, 43], "900 K": [0.047, 0.46, 4.5, 40]}, "conductivity_over_relaxation_time_by_axis_1e18_per_ohm_m_s": {"a": {"300 K": [0.06, 0.59, 4.9, 41], "600 K": [0.053, 0.52, 4.7, 39], "900 K": [0.047, 0.46, 4.4, 36]}, "b": {"300 K": [0.042, 0.42, 4.1, 45], "600 K": [0.042, 0.42, 4.2, 43], "900 K": [0.042, 0.42, 4.2, 40]}, "c": {"300 K": [0.065, 0.63, 5.3, 46], "600 K": [0.057, 0.56, 5.1, 46], "900 K": [0.052, 0.51, 4.9, 43]}}, "undoped_seebeck_coefficient_microvolt_per_K": {"900 K": -468}, "undoped_seebeck_coefficient_with_scattering_by_density_of_states_microvolt_per_K": {"900 K": -755}, "undoped_seebeck_coefficient_by_axis_microvolt_per_K": {"a": {"900 K": -588}, "b": {"900 K": -215}, "c": {"900 K": -629}}, "undoped_conductivity_over_relaxation_time_1e18_per_ohm_m_s": {"900 K": 0.0024}, "undoped_conductivity_over_relaxation_time_by_axis_1e18_per_ohm_m_s": {"a": {"900 K": 0.0022}, "b": {"900 K": 0.0026}, "c": {"900 K": 0.0024}}, "undoped_carriers_of_each_sign_per_cm3": {"900 K": 4e+16}, "fermi_level_above_the_conduction_band_bottom_eV": {"300 K": [-0.05, 0.02, 0.14, 0.4], "600 K": [-0.17, -0.05, 0.12, 0.38], "900 K": [-0.32, -0.14, 0.07, 0.35]}, "conductivity_mass_in_electron_masses": {"300 K": [0.5, 0.52, 0.59, 0.64], "600 K": [0.56, 0.56, 0.6, 0.66], "900 K": [0.6, 0.61, 0.63, 0.71]}, "seebeck_mass_in_electron_masses": {"300 K": [0.48, 0.49, 0.58, 1.9], "600 K": [0.59, 0.61, 0.76, 1.8], "900 K": [0.85, 0.87, 1.0, 1.7]}, "highest_power_factor_over_relaxation_time_1e10_W_per_m_K2_s": {"300 K": 14, "600 K": 43, "900 K": 69}, "doping_at_that_power_factor_per_cm3": {"300 K": 1e+21, "600 K": 1e+21, "900 K": 1e+21}, "seebeck_coefficient_at_that_power_factor_microvolt_per_K": {"300 K": -57, "600 K": -100, "900 K": -132}, "with_a_coefficient_of_at_least_100_microvolt_per_K": {"highest_power_factor_over_relaxation_time_1e10_W_per_m_K2_s": {"300 K": 2.9}, "doping_at_that_power_factor_per_cm3": {"300 K": 4e+19}, "seebeck_coefficient_at_that_power_factor_microvolt_per_K": {"300 K": -114}}, "gap_of_these_bands_eV": 1.4}, "ground_state": {"method": "r²SCAN", "program": "dft", "energy_above_hull_meV_per_atom": 0, "magnetic_order": "none"}, "notes_on_the_results": {"notes": ["The bands have a gap of 1.40 eV, against a gap of 1.40 eV without spin–orbit coupling.", "Within 0.3 eV of their bottom, the conduction bands have minima at Γ (one valley), at Γ (one valley, 0.27 eV higher) and at the zone-boundary point k = (0.5, 0.5, 0) (2 valleys, shared by 2 bands, 0.28 eV higher). Here k is in the reciprocal axes of the conventional cell. Valleys with a barrier of under 15 meV between them count as one.", "The undoped values hang on the gap, and the coefficient above all on the assumption that electrons and holes have the same relaxation time. At 900 K they hold only for a perfect crystal, since a real one's defects can outnumber so few carriers. At 900 K the coefficient can be tens of μV/K off, since the sums count no state over 18 kT from the Fermi level. At 300 and 600 K the gap is too wide for the sums to give them.", "The highest power factor is sought among the dopings of 10¹⁷ to 10²¹ per cm³ that give the coefficient the carriers' own sign, and leave the Fermi level within 0.5 eV of the gap. At 300, 600 and 900 K it is still rising at one of those limits. At 300 K its coefficient is under 100 μV/K in size, so the carriers' own conduction of heat would leave a poor thermoelectric."]}, "run_times": {"this_property": ["r²SCAN+SOC single point with band energies, 3 runs (14 atoms, 48 k-points): from 18 s (bands at 38 k-points) to 49 s (bands at 143 k-points) on 16 vCPUs (Intel Xeon), summing to 1.9 min.", "BoltzTraP2, band interpolation and Boltzmann transport (14 atoms, 12 bands, 271 irreducible k-points): 6 s on 4 vCPUs (Intel Xeon).", "BoltzTraP2, band interpolation and search for valleys (14 atoms, 12 bands, 271 irreducible k-points): 3 s on 4 vCPUs (Intel Xeon).", "Together these used 31 vCPU-minutes."]}}